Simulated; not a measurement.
{"formula": "C28H46Ni", "space_group": "P-1", "property": "electric field gradients and quadrupole couplings", "method": {"name": "r²SCAN+rVV10", "program": "our DFT code", "known_error": "In our tests on 74 crystals, none a known magnet or with a U, 83 quadrupole couplings lay typically 10% from the measured ones, but small ones can be far off, and in four salts with nearly degenerate d orbitals Fe's Mössbauer splittings were mostly 1.6 to 3 times too large."}, "notes": ["The gradients are for atoms at rest. Vzz is the tensor's principal value of largest size. A coupling is the size of eQVzz/h, for the isotope's tabulated quadrupole moment Q (Stone, IAEA, INDC(NDS)-0833, 2021). A site's number counts its element's sites in the structure's order.", "The gradient at Ni is less sure than the known error says. In our repeats of gradients over 0.3 × 10²¹ V/m² that passed our other checks, our DFT code's and VASP's sizes differed by over a quarter at 17 of 48 sites of Ni and 12 of 44 of Ir, against 4% of all others.", "The gradients are those of the magnetic state, whose order, uneven filling of the orbitals or slight distortion can give a site a gradient or an asymmetry that the structure's symmetry forbids. Where it makes a site's atoms differ, the largest is given. An NQR line leaves out the hyperfine field of that order, which would split it.", "Our tests had no ²H. Where water or a CH₃, NH₃ or NH₄ group turns, a measured coupling is an average, and can be far smaller.", "The remaining notes are on the crystal's structure and ground state.", "Without a U, the gap in r²SCAN+rVV10 of a compound with moments on an open d shell can be several times too narrow.", "r²SCAN+rVV10 can choose the wrong magnetic order, or give one to a crystal that really has none."], "caution": "Some of these results are doubtful; see the notes after them.", "values": {"sites": {"Ni": {"Vzz_1e21_V_per_m2": 11.1, "asymmetry": 0.09, "isotope": "61Ni", "quadrupole_coupling_size_MHz": 43.5, "highest_NQR_line_MHz": 21.8}, "C1": {"Vzz_1e21_V_per_m2": -0.54, "asymmetry": 0.3}, "C2": {"Vzz_1e21_V_per_m2": 0.54, "asymmetry": 0.3}, "C3": {"Vzz_1e21_V_per_m2": 1.78, "asymmetry": 0.08}, "C4": {"Vzz_1e21_V_per_m2": 1.52, "asymmetry": 0.08}, "C5": {"Vzz_1e21_V_per_m2": 1.89, "asymmetry": 0.06}, "C6": {"Vzz_1e21_V_per_m2": -0.44, "asymmetry": 0.45}, "C7": {"Vzz_1e21_V_per_m2": 0.47, "asymmetry": 0.37}, "C8": {"Vzz_1e21_V_per_m2": 0.48, "asymmetry": 0.36}, "C9": {"Vzz_1e21_V_per_m2": 2.03, "asymmetry": 0.03}, "C10": {"Vzz_1e21_V_per_m2": 1.58, "asymmetry": 0.06}, "C11": {"Vzz_1e21_V_per_m2": 0.47, "asymmetry": 0.25}, "C12": {"Vzz_1e21_V_per_m2": 0.51, "asymmetry": 0.88}, "C13": {"Vzz_1e21_V_per_m2": 0.52, "asymmetry": 0.07}, "C14": {"Vzz_1e21_V_per_m2": 0.52, "asymmetry": 0.45}, "H1": {"Vzz_1e21_V_per_m2": 2.8, "asymmetry": 0.03, "Vzz_axis": "towards a neighbouring C", "isotope": "2H", "quadrupole_coupling_size_MHz": 0.193, "highest_NQR_line_MHz": 0.146}, "H2": {"Vzz_1e21_V_per_m2": 3.02, "asymmetry": 0.07, "Vzz_axis": "towards a neighbouring C", "isotope": "2H", "quadrupole_coupling_size_MHz": 0.208, "highest_NQR_line_MHz": 0.16}, "H3": {"Vzz_1e21_V_per_m2": 2.7, "asymmetry": 0.01, "Vzz_axis": "towards a neighbouring C", "isotope": "2H", "quadrupole_coupling_size_MHz": 0.187, "highest_NQR_line_MHz": 0.141}, "H4": {"Vzz_1e21_V_per_m2": 2.68, "asymmetry": 0.01, "Vzz_axis": "towards a neighbouring C", "isotope": "2H", "quadrupole_coupling_size_MHz": 0.185, "highest_NQR_line_MHz": 0.139}, "H5": {"Vzz_1e21_V_per_m2": 2.81, "asymmetry": 0.03, "Vzz_axis": "towards a neighbouring C", "isotope": "2H", "quadrupole_coupling_size_MHz": 0.194, "highest_NQR_line_MHz": 0.147}, "H6": {"Vzz_1e21_V_per_m2": 2.84, "asymmetry": 0.02, "Vzz_axis": "towards a neighbouring C", "isotope": "2H", "quadrupole_coupling_size_MHz": 0.196, "highest_NQR_line_MHz": 0.148}, "H7": {"Vzz_1e21_V_per_m2": 2.85, "asymmetry": 0.03, "Vzz_axis": "towards a neighbouring C", "isotope": "2H", "quadrupole_coupling_size_MHz": 0.197, "highest_NQR_line_MHz": 0.149}, "H8": {"Vzz_1e21_V_per_m2": 2.79, "asymmetry": 0.03, "Vzz_axis": "towards a neighbouring C", "isotope": "2H", "quadrupole_coupling_size_MHz": 0.193, "highest_NQR_line_MHz": 0.146}, "H9": {"Vzz_1e21_V_per_m2": 2.83, "asymmetry": 0.02, "Vzz_axis": "towards a neighbouring C", "isotope": "2H", "quadrupole_coupling_size_MHz": 0.195, "highest_NQR_line_MHz": 0.147}, "H10": {"Vzz_1e21_V_per_m2": 2.82, "asymmetry": 0.02, "Vzz_axis": "towards a neighbouring C", "isotope": "2H", "quadrupole_coupling_size_MHz": 0.195, "highest_NQR_line_MHz": 0.147}, "H11": {"Vzz_1e21_V_per_m2": 2.68, "asymmetry": 0.0, "Vzz_axis": "towards a neighbouring C", "isotope": "2H", "quadrupole_coupling_size_MHz": 0.185, "highest_NQR_line_MHz": 0.139}, "H12": {"Vzz_1e21_V_per_m2": 2.84, "asymmetry": 0.03, "Vzz_axis": "towards a neighbouring C", "isotope": "2H", "quadrupole_coupling_size_MHz": 0.196, "highest_NQR_line_MHz": 0.148}, "H13": {"Vzz_1e21_V_per_m2": 2.8, "asymmetry": 0.03, "Vzz_axis": "towards a neighbouring C", "isotope": "2H", "quadrupole_coupling_size_MHz": 0.193, "highest_NQR_line_MHz": 0.146}, "H14": {"Vzz_1e21_V_per_m2": 2.83, "asymmetry": 0.02, "Vzz_axis": "towards a neighbouring C", "isotope": "2H", "quadrupole_coupling_size_MHz": 0.196, "highest_NQR_line_MHz": 0.148}, "H15": {"Vzz_1e21_V_per_m2": 2.8, "asymmetry": 0.02, "Vzz_axis": "towards a neighbouring C", "isotope": "2H", "quadrupole_coupling_size_MHz": 0.193, "highest_NQR_line_MHz": 0.146}, "H16": {"Vzz_1e21_V_per_m2": 2.81, "asymmetry": 0.02, "Vzz_axis": "towards a neighbouring C", "isotope": "2H", "quadrupole_coupling_size_MHz": 0.194, "highest_NQR_line_MHz": 0.147}, "H17": {"Vzz_1e21_V_per_m2": 2.81, "asymmetry": 0.03, "Vzz_axis": "towards a neighbouring C", "isotope": "2H", "quadrupole_coupling_size_MHz": 0.194, "highest_NQR_line_MHz": 0.147}, "H18": {"Vzz_1e21_V_per_m2": 3.02, "asymmetry": 0.08, "Vzz_axis": "towards a neighbouring C", "isotope": "2H", "quadrupole_coupling_size_MHz": 0.209, "highest_NQR_line_MHz": 0.161}, "H19": {"Vzz_1e21_V_per_m2": 2.75, "asymmetry": 0.03, "Vzz_axis": "towards a neighbouring C", "isotope": "2H", "quadrupole_coupling_size_MHz": 0.19, "highest_NQR_line_MHz": 0.144}, "H20": {"Vzz_1e21_V_per_m2": 2.72, "asymmetry": 0.03, "Vzz_axis": "towards a neighbouring C", "isotope": "2H", "quadrupole_coupling_size_MHz": 0.188, "highest_NQR_line_MHz": 0.142}, "H21": {"Vzz_1e21_V_per_m2": 2.8, "asymmetry": 0.03, "Vzz_axis": "towards a neighbouring C", "isotope": "2H", "quadrupole_coupling_size_MHz": 0.193, "highest_NQR_line_MHz": 0.146}, "H22": {"Vzz_1e21_V_per_m2": 2.82, "asymmetry": 0.03, "Vzz_axis": "towards a neighbouring C", "isotope": "2H", "quadrupole_coupling_size_MHz": 0.195, "highest_NQR_line_MHz": 0.147}, "H23": {"Vzz_1e21_V_per_m2": 2.84, "asymmetry": 0.03, "Vzz_axis": "towards a neighbouring C", "isotope": "2H", "quadrupole_coupling_size_MHz": 0.196, "highest_NQR_line_MHz": 0.148}}}, "structure": {"cell": {"a": 8.406, "b": 8.885, "c": 9.076, "alpha": 82.93, "beta": 81.56, "gamma": 61.96}, "sites": [["Ni", "1a", 0, 0, 0], ["C", "2i", 0.0415, 0.2135, 0.2582], ["C", "2i", 0.0576, 0.6101, 0.6771], ["C", "2i", 0.0752, 0.8062, 0.8409], ["C", "2i", 0.1139, 0.7263, 0.9869], ["C", "2i", 0.1814, 0.8946, 0.8007], ["C", "2i", 0.193, 0.9899, 0.6542], ["C", "2i", 0.2258, 0.1862, 0.1795], ["C", "2i", 0.247, 0.1285, 0.6691], ["C", "2i", 0.2442, 0.7627, 0.0377], ["C", "2i", 0.2847, 0.867, 0.9218], ["C", "2i", 0.2988, 0.5563, 0.2634], ["C", "2i", 0.3186, 0.7104, 0.1874], ["C", "2i", 0.328, 0.8654, 0.5396], ["C", "2i", 0.4835, 0.3263, 0.8248], ["H", "2i", 0.0225, 0.4027, 0.4006], ["H", "2i", 0.0549, 0.6493, 0.0483], ["H", "2i", 0.0647, 0.1173, 0.3516], ["H", "2i", 0.0588, 0.0516, 0.6127], ["H", "2i", 0.0816, 0.51, 0.7668], ["H", "2i", 0.1583, 0.2145, 0.7551], ["H", "2i", 0.1891, 0.5871, 0.6184], ["H", "2i", 0.2102, 0.2793, 0.0847], ["H", "2i", 0.1573, 0.582, 0.2841], ["H", "2i", 0.2417, 0.2039, 0.5635], ["H", "2i", 0.2402, 0.8178, 0.2594], ["H", "2i", 0.3025, 0.0586, 0.1379], ["H", "2i", 0.3053, 0.2024, 0.2556], ["H", "2i", 0.2878, 0.7698, 0.5201], ["H", "2i", 0.3399, 0.933, 0.4329], ["H", "2i", 0.3857, 0.072, 0.699], ["H", "2i", 0.3554, 0.5209, 0.3708], ["H", "2i", 0.3773, 0.9188, 0.925], ["H", "2i", 0.3727, 0.4464, 0.1945], ["H", "2i", 0.3972, 0.4389, 0.8884], ["H", "2i", 0.462, 0.7982, 0.58], ["H", "2i", 0.4376, 0.3512, 0.7137], ["H", "2i", 0.463, 0.2192, 0.8792]], "relaxed_in": "r²SCAN+rVV10", "starting_structure": "a measured one from the Crystallography Open Database"}, "ground_state": {"method": "r²SCAN+rVV10", "program": "our DFT code", "energy_above_hull_meV_per_atom": 85, "magnetic_order": "ferromagnetic", "kind_of_order_is_decided_in_this_method": false}, "notes_on_the_results": {"notes": ["Where the asymmetry is near 1, Vzz's sign and axis say little.", "The remaining notes are on the crystal's structure and ground state.", "Its volume ends 7% smaller than in the measured structure from which it began. The calculation leaves out thermal and zero-point expansion.", "The magnetic order is undecided, since the lowest states are too close to rank with confidence. The spins lie 8.4 Å or more apart and hardly couple, so they would be paramagnetic at all but the lowest temperatures.", "The gap depends on the order: in r²SCAN+rVV10 and on the same k-points, another state, with opposed spins and no net moment, has a gap that is 0.08 eV wider."]}, "run_times": {"this_property": ["Our DFT code, r²SCAN+rVV10 single point with electric field gradients (75 atoms, 80 k-points, spin-polarised): 58 s on 16 vCPUs (AMD EPYC)."]}}